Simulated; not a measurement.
{"material": "amorphous As₃₁Te₆₉", "nominal_atomic_percent": {"As": 31.0, "Te": 69.0}, "how_its_cells_were_made": "A learned potential (a NEP) cooled 6 melts of about 100 atoms (starting temperature 1200 K) at 0.7 K/ps, under 0.3 GPa, and another, PET-MAD, annealed them. VASP, in r²SCAN+rVV10 without spin, then relaxed each glass's atoms and volume at 0 K. The melts were cooled under a load, which was chosen to bring six trial glasses near their measured densities. So fast a quench leaves more disorder than a real glass has, and the composition may really crystallise or unmix.", "cell": "Number 5 of 6. One cell's values scatter about the glass's.", "atoms_in_the_cell": {"As": 30, "Te": 67}, "structure": {"method": "A learned potential's quench, last relaxed in r²SCAN+rVV10 by our DFT code.", "cubic_cell_side_angstrom": 14.759, "positions_angstrom": {"As": [[9.6, 13.42, 9.15], [2.07, 3.83, 12.48], [14.06, 8.31, 9.91], [5.16, 8.55, 4.66], [7.97, 8.08, 8.94], [11.59, 13.45, 5.96], [1.77, 3.28, 10.1], [4.24, 5.0, 12.48], [8.8, 2.0, 8.98], [10.01, 7.29, 14.65], [4.77, 1.74, 3.41], [10.04, 10.99, 9.37], [1.6, 8.16, 2.71], [7.74, 10.54, 8.49], [0.48, 5.33, 7.23], [0.6, 5.81, 12.64], [14.41, 2.59, 7.37], [12.48, 11.33, 11.47], [5.47, 9.78, 2.58], [1.38, 7.15, 10.72], [10.45, 6.75, 12.21], [10.83, 0.94, 2.74], [5.7, 8.07, 14.04], [2.87, 0.14, 0.31], [12.13, 2.84, 8.37], [3.26, 6.96, 4.26], [6.74, 7.91, 1.53], [2.19, 5.48, 9.01], [13.15, 8.98, 12.12], [8.15, 5.63, 14.7]], "Te": [[5.88, 13.85, 9.84], [13.18, 4.3, 12.16], [2.65, 2.23, 1.88], [4.33, 2.5, 10.08], [3.25, 1.06, 5.52], [4.36, 5.61, 2.25], [9.27, 13.37, 12.5], [12.54, 1.51, 10.61], [9.12, 10.57, 5.44], [11.69, 10.55, 7.36], [2.79, 12.75, 12.48], [14.0, 2.67, 14.47], [4.86, 13.46, 5.7], [12.69, 5.33, 9.09], [8.5, 8.35, 11.52], [0.35, 10.66, 9.23], [14.22, 7.07, 4.17], [4.38, 10.43, 6.44], [3.57, 12.69, 8.25], [13.24, 13.7, 2.18], [6.94, 1.77, 7.06], [10.88, 11.32, 13.57], [5.51, 3.38, 14.2], [8.66, 4.58, 9.38], [8.54, 9.47, 0.3], [4.23, 10.24, 14.16], [1.76, 4.17, 5.04], [4.55, 1.01, 13.17], [0.59, 7.96, 6.56], [0.39, 11.78, 1.35], [9.27, 4.38, 12.63], [11.17, 12.2, 3.53], [0.59, 9.29, 13.4], [7.28, 11.46, 3.36], [7.16, 6.94, 5.48], [6.09, 12.35, 14.6], [0.17, 13.1, 5.9], [1.24, 14.69, 3.76], [2.81, 10.69, 10.51], [11.23, 1.39, 5.32], [5.6, 7.69, 9.99], [9.33, 4.68, 6.61], [0.2, 4.7, 1.3], [5.07, 3.71, 7.65], [12.16, 14.0, 8.92], [12.65, 6.34, 1.05], [3.33, 6.83, 14.22], [13.69, 9.15, 0.99], [3.77, 8.03, 7.92], [7.53, 0.59, 0.62], [11.19, 6.72, 6.79], [10.06, 0.69, 14.21], [8.3, 0.66, 3.3], [11.12, 3.35, 1.56], [7.52, 1.24, 11.13], [6.68, 11.37, 10.79], [12.56, 9.42, 3.9], [0.81, 14.39, 11.57], [5.67, 4.09, 4.24], [1.8, 10.59, 3.59], [4.5, 13.4, 1.84], [9.71, 7.95, 4.34], [8.67, 4.44, 2.24], [13.57, 13.12, 13.04], [0.77, 0.23, 7.83], [13.87, 2.95, 4.85], [8.94, 13.51, 6.54]]}}, "density": {"method": "The volume that VASP's r²SCAN+rVV10 gave after the learned potential's quench.", "known_error": "It was about 4% under the measured density in 32 chalcogenide glasses and films.", "g_per_cm3": 5.58}, "thermal_conductivity": {"method": "Calculated by the harmonic theory of Allen and Feldman, in r²SCAN+rVV10 without spin, by our plane-wave PAW DFT code. That relaxed the cell's atoms again at its volume, to 0.003 eV/Å, and found its force constants by perturbation theory, at 300 eV and Γ. They were interpolated to 4×4×4 wavevectors. The long-ranged forces of the Born charges are left out in this cell, and the levels there are smeared by 0.05 eV. A mode's diffusivity sums its couplings to the others by the heat flux, and we gave that sum's delta function a Gaussian's standard deviation of 0.3 meV, which is four spacings of the lower half of the modes. The modes have Bose–Einstein statistics, and the structure is frozen at every temperature. Anharmonicity, the long free paths of sound waves, any electrons' heat and a film's interfaces are left out.", "known_error": "It usually reads low, and it failed its check on changes. For about 35 chalcogenide glasses and films at room temperature, it gave a median of about 0.75 of the measured value, and 0.6 to 1.15 for eight in ten. Most bulk selenides read about 0.7, as did Ge₂Sb₂Te₅, the best-measured film, while one laboratory's films and two Te-rich glasses mostly read high. It followed the changes among bulk Ge–Ga–Se glasses, but among like tellurides it did worse than assuming none. Other temperatures are unchecked, and many such glasses soften or crystallise below 600 K.", "at_300_k_w_per_m_k": 0.14, "along_x_y_and_z_at_300_k_w_per_m_k": [0.133, 0.152, 0.135], "by_temperature_w_per_m_k": {"100 K": 0.133, "150 K": 0.137, "200 K": 0.139, "250 K": 0.139, "300 K": 0.14, "400 K": 0.14, "500 K": 0.141, "600 K": 0.141}, "notes_on_the_results": {"cautions": ["Its response to a field was very uneven, or off by over 10% by the program's estimate, so it was run again without the field."]}}, "run_times": ["r²SCAN+rVV10 relaxation, perturbation theory with a field and Allen–Feldman sums in our DFT code (97 atoms): 1,340 s on 16 vCPUs (AMD EPYC).", "r²SCAN+rVV10 relaxation, perturbation theory and Allen–Feldman sums in our DFT code (97 atoms): 1,208 s on 16 vCPUs (AMD EPYC)."]}